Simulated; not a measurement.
{"formula": "AgGaSe2", "space_group": "I-42d", "property": "point defect", "of": {"defect": "interstitial Ga"}, "method": {"name": "r²SCAN+rVV10 supercell at one k-point, searched from several starting structures in PBEsol, corrected for its size, and set against HSE06's band edges", "program": "VASP 6.6.1, with our DFT code for the band edges and the permittivity, and pydefect 0.10.1 for the correction"}, "notes": ["Charges from +3 to +1 were calculated, in a supercell of 48 atoms whose images lie 10.9 Å apart. There, at one mean-value k-point, away from Γ, VASP relaxed 22 defect structures with PBEsol, and then, with r²SCAN+rVV10, the best at each charge that the defect held. A relaxation stops, often at its first step in the second functional, once it is predicted to gain under 4 meV more in the first or 8 meV in the second, and that gain is counted. One that runs out of steps may have up to 50 meV left. The size correction (after Kumagai and Oba) uses a static permittivity of 10.4.", "The remaining notes are on the crystal's structure and ground state.", "r²SCAN+rVV10 puts Cu's and Ag's filled d levels too high, so such a compound's gap is typically 0.6 to 1.1 eV too narrow, and can close."], "caution": "Some of these results are doubtful; see the notes after them.", "structure": {"cell": {"a": 5.989, "c": 10.916}, "sites": [["Ag", "4a", 0, 0, 0], ["Ga", "4b", 0, 0, 0.5], ["Se", "8d", 0.2813, 0.25, 0.125]], "relaxed_in": "r²SCAN+rVV10", "starting_structure": "a calculated one from the Open Quantum Materials Database"}, "values": {"host_band_gap_eV": 1.44, "stable_charges": [3, 1], "further_charges_may_be_stable": true, "transition_levels": [{"charges": "+3/+1", "above_valence_band_eV": 0.36, "below_conduction_band_eV": 1.08}], "formation_energy_with_fermi_level_at_valence_band_top_eV": {"+3": 0.68, "+2": 1.34, "+1": 1.4}, "formation_energy_with_fermi_level_in_mid_gap_eV": 2.11, "growth_for_these_energies": {"favours_the_defect": "most", "chemical_potentials_from_elements_at_0_K_eV": {"Ga": -0.77}, "in_equilibrium_with": ["elemental Ag", "solid Ga₂Se₃ from the Materials Project"]}, "opposite_growth": {"chemical_potentials_from_elements_at_0_K_eV": {"Ga": -1.8}, "in_equilibrium_with": ["solid AgSe₂ (structure by analogy)"], "adds_to_formation_energy_eV": 1.03}}, "ground_state": {"method": "r²SCAN+rVV10", "program": "our DFT code", "energy_above_hull_meV_per_atom": 0, "magnetic_order": "none"}, "notes_on_the_results": {"notes": ["Aligned by the mean electrostatic potential, HSE06's valence-band top lies 0.35 eV below r²SCAN+rVV10's, and its conduction-band bottom 0.27 eV above r²SCAN+rVV10's, whose gap is 0.82 eV with the supercell's settings. Unless it is said below, a deep level stays put while those edges move, so its depth changes by that edge's shift.", "The level (+3/+1) takes more than one electron at once (negative U), and there the charge +2 lies 0.30 eV higher.", "At a charge of +3, it has 4 Se at 2.46 to 2.51 Å, and one Ag atom has moved 3.3 Å away from it. At a charge of +1, it has 2 Ag at 2.65 Å, 5 Se at 2.70 to 3.18 Å and 2 Ga at 2.95 to 3.02 Å, and one Ag atom has moved 1.2 Å off its site.", "From its element at 0 K, whatever else that would form, it costs 0.77 eV less.", "At a charge of +3 the defect can capture an electron from the conduction-band bottom, which frees 0.78 eV. Its luminescence isn't settled, since the runs of the two charges have the added atom or a neighbour in quite different places, which may be other forms, or only other sites of the same kind, so these numbers are only for information. The atoms then move, and give 0.32 eV to phonons, so the emission peaks at 0.46 eV. Of that relaxation, 0.06 eV is the correction for the cell's size, mostly for the ions' polarisation beyond it. The motion and its forces are only those within the cell. By the forces that set off that motion, the phonons' mean energy is 14 meV, and so the Huang–Rhys factor is 24. That makes the band 0.16 eV wide at half its height in the cold, and 0.31 eV at 300 K. The two states' parabolas cross 0.16 eV up, which is the classical barrier to capture without light. Any error in HSE06's gap passes into these energies. This capture is at the level (+3/+2), 0.66 eV above the valence-band top and 0.78 eV below the conduction-band bottom. That isn't among the levels above, since the state at a charge of +2 misses being stable by 0.30 eV where it comes nearest. In that state, with one unpaired electron and 41% of the atoms' spin on one Ga and one Se, it has 4 Se at 2.57 to 3.08 Å, 2 Ag at 2.58 to 2.62 Å and 1 Ga at 3.08 Å, and one Ag atom has moved 1.2 Å away from it. The atoms' path between the two charges isn't known, so the phonons' energy, the Huang–Rhys factor and the barrier can't be trusted. In our tests in GaN, this method's emission peaks were 0.15 to 0.9 eV too low.", "No run was made at a negative charge, since the search stops where PBEsol shows no level of the defect's own for more electrons, so such a state isn't ruled out. At charges of +3 and +1, nine of the structures began with this Ga exchanged with a nearby Ag, or in a further void, between cations. Low-lying results were relaxed at neighbouring charges too. The promising ones were relaxed with r²SCAN+rVV10 too, and were to count only where they lay over 0.05 eV below the best other structure. In VASP's runs with r²SCAN+rVV10, those led to a lower structure than the rest of the search did, by 0.52 eV at +3, 0.05 eV at +2 and 0.27 eV at +1. At +3 this Ga has taken the place of one Ag, and lies 0.08 Å from that site. So the defect is there really Ga on Ag's site, with an interstitial Ag 3.39 Å away. At +3 that Ag has 4 Se at 2.58 to 2.78 Å, 2 Ag at 2.73 to 2.79 Å and 2 Ga at 2.97 to 3.02 Å. At +2 and +1 this Ga still lies between the sites, and has taken no other element's. No barrier between the forms was calculated, so a higher one may persist, with other levels. With a shallow or a trapped carrier, the defect keeps the form that it has at the charge which binds that carrier. Not every stable charge has that form, and a level between two forms holds only in equilibrium, since the atoms have to change places. At +2 two structures with this Ga as an ordinary interstitial are about equally low, so which of them the defect takes is uncertain. The distortions that might trap a carrier at +3 were sought only on the Ga and the atoms nearest it, which needn't include the displaced Ag. Once this Ga has the site of one Ag, and that atom lies about 4.5 Å away or more, the two are taken as separate defects, and aren't counted here. Those may together cost less.", "No charge more negative than +1 was calculated. The defect may rearrange again to take more carriers, so which of those are stable isn't known.", "These numbers aren't settled, and are only for information. With the Fermi level at the valence-band top, the formation energy came out at 2.82 eV at a charge of 0. Counted from the valence-band top, the runs put the level (+1/0) at 1.42 eV.", "The size correction reaches 1.8 eV, so the energy at a charge of +3 is less sure. Each charge's spin was chosen at a k-point that splits degenerate levels, and in PBEsol unless another came close there, so a higher one may be the true one. Only its likeliest places were calculated, so a lower one may have been missed. Only the nearest neighbours are listed, so longer bonds may be left out.", "The remaining notes are on the crystal's structure and ground state.", "The crystal's relaxation began in space group Cc with 8 atoms in the primitive cell, and ended within 0.03 Å of the higher symmetry of space group I-42d.", "An estimate puts this formula's other structure higher. It rests on a stored DFT result in our DFT code's r²SCAN+rVV10."], "on_the_method": {"known_error": "This sort of defect wasn't checked systematically, but donors' levels deeper than 0.1 eV were 0.4 eV from measured ones on average, and anion vacancies' 0.6 eV; formation energies were 0.5 eV off for Schottky and Frenkel pairs, nearly all in halides, and a like calculation of neutral oxygen vacancies was 0.8 eV off."}}, "run_times": {"this_property": ["Our DFT code, r²SCAN single point, 2 runs (8 atoms): 10 s (60 k-points) and 26 s (200 k-points) on 4 vCPUs (AMD EPYC).", "Our DFT code, r²SCAN single point with band energies (8 atoms, 120 k-points, bands at 172 k-points): 15 s on 16 vCPUs (AMD EPYC).", "Our DFT code, r²SCAN single point with band energies, 2 runs (8 atoms): 17 s (5×5×5 k-mesh, bands at 4 k-points) and 19 s (120 k-points, bands at 5 k-points) on 4 vCPUs (AMD EPYC).", "Our DFT code, HSE06 single point with band energies (8 atoms, 75 k-points, bands at 3 k-points): 1.8 min on 16 vCPUs (AMD EPYC).", "Our DFT code, r²SCAN DFPT Γ-point phonons, permittivity and Born charges with their ground state (8 atoms, 120 k-points, further k-points of its own for the field's response): 1.8 min on 16 vCPUs (AMD EPYC).", "pydefect, finite-size charge corrections, 32 runs: 2 to 5 s each on 4 vCPUs, summing to 99 s.", "Its runs, timed or not, include those on the perfect crystal, and any on an element, but not those behind its hull of competing phases."]}}